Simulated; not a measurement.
{"property": "core-level binding energies and their shifts (XPS)", "surface": "amorphous Al₂O₃ with 7.2 OH per nm²", "species": "F2 (fluorine), after a reaction on the surface. It is split into 2 × F (bonded to the surface's Al). Within the adsorbate 1 F–F bond opened. Within the slab 3 Al–O bonds opened and 1 Al–O and 1 O–O bonds formed.", "structure_from": "r²SCAN+rVV10 in our DFT code relaxed it, after a search with a learned potential. That search was for the whole adsorbate and met this product on the way, so other products may lie lower, and the barrier to it wasn't calculated. In that functional it lies at -4.08 eV from the clean slab and the free adsorbate.", "series": ["Core levels of the products of the adsorption of the halogens on amorphous Al₂O₃ with 7.2 OH per nm², changing the halogen", "Core levels of the products of the adsorption of fluorinating gases on amorphous Al₂O₃ with 7.2 OH per nm², changing the gas", "Core levels of the products of the adsorption of F2 on hydroxylated amorphous oxides, changing the oxide"], "slab": "The slab was cut from a glass that the learned potential PET-MAD-S 1.6 quenched from the melt, and that r²SCAN+rVV10 relaxed to zero stress. Its lower part is held, and carries three split water molecules. That potential placed the water, and annealed the slab, and r²SCAN+rVV10 then chose among several forms. Here its cell has 36 Al, 61 O, 14 H and 2 F in all, on 1.11 nm², which makes 0.90 of the added species per nm². This is one patch of 1.1 nm² of one glass, whose sites differ from each other and from other patches'. The clean face is metastable, as a rearranged form of a slab of 111 atoms lies about 1.0 eV lower in r²SCAN+rVV10.", "definition": "A binding energy is the energy that takes one electron out of that atom's core shell, with the other electrons relaxed and the nuclei held, as in the main line of an X-ray photoelectron spectrum (XPS). It counts from the clean face's vacuum level, with the substrate's own lines held where they are on the clean face, as spectra are aligned in practice. A measured spectrum counts from the sample's Fermi level, and so lies several eV lower, so it's the distances between the lines here, the substrate's included, that compare with one. A shift is this line less the other, so that a positive one is a higher binding energy. Its initial-state part is the change in the depth of the shell's Kohn–Sham level without a hole, and its final-state part is the rest, which is negative where the hole is better screened. Satellites, multiplets and vibrations are left out.", "method": "Plane-wave PAW DFT in VASP 6.6.1, in r²SCAN, HSE06 and PBEsol, all on that one structure, with a cutoff of 450 eV, real-space projectors, Gaussian smearing of 0.05 eV, the Γ point, and the Coulomb kernel cut off across the vacuum. The PAW files are Al_GW, O, H and F. Each energy is the difference of two self-consistent total energies, with and without the hole (ΔSCF). The hole is spherical and has no spin, and the rest of the core is frozen. The runs have no spin. The electron leaves the slab. Our own classical correction turns the thin slab, with a hole in every cell, into a thick solid with one hole. It treats the hole as a charge in a layered dielectric (after Komsa and Pasquarello, Phys. Rev. Lett. 110, 095505, 2013), whose permittivity is the slab's own answer to a field in r²SCAN. With a hole the bands' fillings are held, with few or no empty bands, so VASP's warnings of too few bands and of their order are expected. The energy is minimised until a step gains under 3 meV, or for at most 16 steps (twice, if those still gain over 30), in PBEsol from the ground state's orbitals, and then in each other functional from the last one's. That aims at the state which grows out of the ground state, though where the hole pulls an empty level down, electrons can drift into it. Charges are Bader's, from critic2, and count the hole's own. They're only a rough guide to a shift, since a hole makes its atom's basin swell, and the border between two atoms of one element moves easily. So a species' gain of Bader electrons overstates what the hole draws from the slab, most of all where its atom is bonded to the surface. A bond here is a distance within about 0.4 Å of the sum of two covalent radii.", "scale": "The calculation gives only differences, so each functional is made to match one measured line of each element, which no shift depends on: F 1s at 694.31 eV in HF gas (as given by Beach, 1985); Al 2p3/2 at 72.7 eV from the Fermi level in aluminium (as given by Preobrajenski et al., 2021), with HSE06 made to match r²SCAN on AlCl3 gas instead; O 1s at 539.9 eV in H2O gas (as given by Ozaki et al., 2016). ", "known_errors": "Our lab check was on OH, water and small molecules on oxides, half of them on TiO₂. r²SCAN missed 14 measured shifts between two lines of one element in one sample by 0.30 eV on average, or 11% of their mean size (HSE06 by 0.31 eV and PBEsol by 0.29 eV), and by 1.1 at most, and had the right sign in 14 of the 14 of 0.2 eV or more. It missed 4 distances between lines of unlike elements by 0.34 eV on average, or 0.16% (HSE06 by 0.26 eV and PBEsol by 0.53 eV), and by 0.5 at most. That met our own marks. It had no case like this one, with such a species on this sort of substrate, so these values' errors may be larger. The scale of Al is set in a metallic crystal, and carries over to other materials less well. On such scales r²SCAN's binding energies of gases were off from measurements by -0.1 to +0.1 eV for Sn, -1.2 to -0.3 eV for Ti, -1.1 to -0.3 eV for Cr, +0.3 to +0.4 eV for Fe and +0.2 to +0.9 eV for Co (at most 0.3%), and no other element was tested. A distance between such a line and another element's has that error too, and shifts between like compounds should be surer. On the molecules by which we chose the PAW files, r²SCAN's shifts differed on average from those of all-electron PySCF, whose whole core relaxes, by 0.03 eV for F (3%; 8 molecules; 0.01 eV in the final-state part alone), 0.15 eV for Al (6%; 6 molecules; 0.09 eV in the final-state part alone) and 0.03 eV for O (2%; 8 molecules; 0.05 eV in the final-state part alone). In tests on a few insulators and semiconductors, a line moved by 0.03 eV on average and 0.16 at most with the holes twice as far apart, at the same coverage (21 holes, in PBEsol); by 0.03 eV on average and 0.10 at most with a thicker slab (9 holes, in PBEsol); by 0.01 eV on average and 0.08 at most with a finer k-mesh (15 holes, in PBEsol); by 0.03 eV on average and 0.13 at most with a cutoff of 600 eV and exact projectors (9 holes, in r²SCAN). Between our thin slabs of one compound, the distance of the substrate's own lines from each other varies by up to about 0.4 eV (0.7 in SrTiO₃). No shift of a surface species from a free molecule was checked against measurements, and such a one also has the error of the face's vacuum level. The lines are for this coverage, and include the field of the species in the other cells. In three PBEsol tests outside metals, a quarter of the coverage moved a line by 0.14 to 0.37 eV, or 14 to 27% of the species' change to the vacuum level. A line also depends on its structure: bonds 0.02 Å shorter moved one molecule's Hf 4f by 0.22 eV.", "not_calculated": "The lines of 1 further sort of atom in or beside the species.", "substrate": {"about": "Its own lines are of a hole on one atom near the clean slab's middle, which is only 5 Å under its outermost atoms, moved by their initial-state shifts to the mean of that element's atoms there.", "binding_energy_eV": {"Al 2p3/2": {"r²SCAN": 79.2, "HSE06": 79.16, "PBEsol": 78.93}, "O 1s": {"r²SCAN": 536.03, "HSE06": 535.99, "PBEsol": 536.04}}, "standard_deviation_of_those_atoms'_levels_in_r²SCAN_eV": {"Al": 0.38, "O": 0.44}, "electronic_permittivity_in_the_slab's_middle_in_r²SCAN": 2.8, "change_of_the_vacuum_level_from_the_clean_face's_in_r²SCAN_eV": 0.42}, "lines": [{"line": "F 1s", "atom": "F1", "which_is": "F, bonded to Al of the surface", "atoms_like_it_with_itself": 1, "bond_lengths_ang": {"surface Al": [1.66]}, "height_over_the_clean_face's_outermost_heavy_atom_ang": 0.6, "binding_energy_eV": {"r²SCAN": 690.39, "HSE06": 690.34, "PBEsol": 690.35}, "shifts": [{"from": "free F2's F bonded to F", "eV": {"r²SCAN": -6.36, "HSE06": -6.4, "PBEsol": -6.49}, "initial-state_part_in_r²SCAN_eV": -4.87, "final-state_part_in_r²SCAN_eV": -1.49}], "in_r²SCAN": {"bader_charge_without_and_with_the_hole_e": [-0.86, 0.02], "species'_gain_of_bader_electrons_with_the_hole": 0.11, "correction_for_the_hole's_images_already_included_eV": 3.04}}, {"line": "F 1s", "atom": "F2", "which_is": "F, bonded to Al of the surface", "atoms_like_it_with_itself": 1, "bond_lengths_ang": {"surface Al": [1.69]}, "hydrogen_bonds": ["accepted from O, 1.59 Å from the H"], "height_over_the_clean_face's_outermost_heavy_atom_ang": 0.0, "binding_energy_eV": {"r²SCAN": 691.23, "HSE06": 691.17, "PBEsol": 691.18}, "shifts": [{"from": "free F2's F bonded to F", "eV": {"r²SCAN": -5.52, "HSE06": -5.57, "PBEsol": -5.67}, "initial-state_part_in_r²SCAN_eV": -3.85, "final-state_part_in_r²SCAN_eV": -1.67}], "in_r²SCAN": {"bader_charge_without_and_with_the_hole_e": [-0.84, 0.0], "species'_gain_of_bader_electrons_with_the_hole": 0.13, "correction_for_the_hole's_images_already_included_eV": 2.95}}, {"line": "Al 2p3/2", "atom": "Al3", "which_is": "surface Al bonded to 2 O, and to 2 F of the species", "atoms_like_it_with_itself": 1, "bond_lengths_ang": {"O": [1.72, 1.85], "species F": [1.66, 1.69]}, "height_over_the_clean_face's_outermost_heavy_atom_ang": -0.5, "binding_energy_eV": {"r²SCAN": 80.1, "HSE06": 80.12, "PBEsol": 79.87}, "shifts": [{"from": "the substrate's own line", "eV": {"r²SCAN": 0.9, "HSE06": 0.96, "PBEsol": 0.94}, "initial-state_part_in_r²SCAN_eV": 0.07, "final-state_part_in_r²SCAN_eV": 0.83}], "in_r²SCAN": {"bader_charge_without_and_with_the_hole_e": [2.5, 3.03], "correction_for_the_hole's_images_already_included_eV": 2.87}}, {"line": "O 1s", "atom": "O4", "which_is": "surface O bonded to O and 2 Al", "atoms_like_it_with_itself": 1, "bond_lengths_ang": {"O": [1.48], "Al": [1.81, 1.96]}, "height_over_the_clean_face's_outermost_heavy_atom_ang": -2.3, "rerun": "So r²SCAN and HSE06 were run again from r²SCAN's own ground state, which stops sooner, with less of that transfer, and those are the values here. Where a transfer is real, the first value may be the better one. PBEsol's correction for the images takes the new dipole too. At first r²SCAN gave 538.38 eV.", "doubt": "Its energy was slow to settle, probably as electrons drifted into a level that the hole pulls down. So every functional's value may include some or all of that transfer, and a measured line may be split, or lie higher. ", "binding_energy_eV": {"r²SCAN": 538.77, "HSE06": 538.81, "PBEsol": 538.71}, "shifts": [{"from": "the substrate's own line", "eV": {"r²SCAN": 2.74, "HSE06": 2.81, "PBEsol": 2.67}, "initial-state_part_in_r²SCAN_eV": 2.55, "final-state_part_in_r²SCAN_eV": 0.19}], "in_r²SCAN": {"bader_charge_without_and_with_the_hole_e": [-0.88, -0.51], "correction_for_the_hole's_images_already_included_eV": 2.61}}, {"line": "Al 2p3/2", "atom": "Al5", "which_is": "surface Al bonded to 6 O", "atoms_like_it_with_itself": 1, "bond_lengths_ang": {"O": [1.77, 1.78, 1.84, 1.91, 1.96, 2.22]}, "height_over_the_clean_face's_outermost_heavy_atom_ang": -3.6, "binding_energy_eV": {"r²SCAN": 79.52, "HSE06": 79.49, "PBEsol": 79.23}, "shifts": [{"from": "the substrate's own line", "eV": {"r²SCAN": 0.32, "HSE06": 0.34, "PBEsol": 0.3}, "initial-state_part_in_r²SCAN_eV": 0.14, "final-state_part_in_r²SCAN_eV": 0.18}], "in_r²SCAN": {"bader_charge_without_and_with_the_hole_e": [2.51, 2.99], "correction_for_the_hole's_images_already_included_eV": 2.54}}, {"line": "O 1s", "atom": "O6", "which_is": "surface O bonded to H and 2 Al", "atoms_like_it_with_itself": 1, "bond_lengths_ang": {"H": [1.0], "Al": [1.78, 1.81]}, "hydrogen_bonds": ["donated to O, 1.64 Å from the H"], "height_over_the_clean_face's_outermost_heavy_atom_ang": -3.0, "binding_energy_eV": {"r²SCAN": 537.1, "HSE06": 537.08, "PBEsol": 537.05}, "shifts": [{"from": "the substrate's own line", "eV": {"r²SCAN": 1.07, "HSE06": 1.09, "PBEsol": 1.01}, "initial-state_part_in_r²SCAN_eV": 0.48, "final-state_part_in_r²SCAN_eV": 0.59}], "in_r²SCAN": {"bader_charge_without_and_with_the_hole_e": [-1.54, -0.93], "correction_for_the_hole's_images_already_included_eV": 2.57}}], "agreement_of_the_functionals": {"shifts_whose_sign_they_agree_on": 6, "shifts_whose_sign_they_disagree_on": 0, "their_mean_span": "0.10 eV, or 4% of the shifts' mean size"}, "clean_face's_top_atoms'_binding_energies_in_r²SCAN_eV": ["O bonded to H and 2 Al, 1.3 Å deep: 537.32", "O bonded to H and 2 Al, 2.4 Å deep: 537.54", "Al bonded to 5 O, 1.4 Å deep: 79.40", "Al bonded to 5 O, 3.2 Å deep: 79.84", "O bonded to H and Al, 0.0 Å deep: 536.31", "O bonded to H and Al, 0.5 Å deep: 537.19", "O bonded to H and 3 Al, 2.9 Å deep: 537.35", "Al bonded to 6 O, 2.8 Å deep: 79.67", "O bonded to 3 Al, 2.8 Å deep: 535.97", "O bonded to 3 Al, 2.8 Å deep: 536.76", "Al bonded to 4 O, 3.0 Å deep: 79.31", "O bonded to 2 Al, 2.5 Å deep: 535.84"], "structure": {"about": "In Å, with z along the outward normal. The atoms with lines are numbered, and the rest of the species and the slab's nearest atoms follow.", "cell_ang": [[10.363, 0.0, 0.0], [-0.074, 10.699, 0.0], [0.0, 0.0, 22.0]], "atoms": ["F1 0.00 0.00 0.00", "F2 2.36 -1.48 -0.58", "Al3 0.94 -0.75 -1.14", "O4 2.11 -3.26 -2.94", "Al5 3.52 -2.69 -4.19", "O6 3.29 -1.02 -3.64", "H 4.15 -0.67 -3.25", "O 3.31 -3.32 -2.07", "H 3.12 -2.55 -1.47", "O 1.21 0.35 -2.44", "O 4.00 -4.39 -4.42", "Al 2.18 0.35 -4.04", "Al 0.63 -3.90 -2.12", "O 2.40 -2.60 -5.65", "O 0.00 -2.28 -1.59", "O 5.38 -2.48 -4.57", "H -0.95 -2.12 -1.71", "O 3.49 1.55 -3.35", "O 5.69 -0.14 -3.08", "Al 5.66 -4.22 -5.22", "O 2.67 0.63 -5.95", "O 1.04 -5.09 -0.96", "Al 2.82 -5.49 -4.99", "O 1.52 -6.00 -3.96", "Al 3.23 -3.32 -7.15", "O -0.67 -4.58 -3.11", "O 0.37 -0.75 -4.67", "Al 5.22 1.43 -3.57", "Al 0.23 1.84 -2.78", "Al 6.53 -1.29 -4.05"]}, "run_times": ["the ground state of a slab in VASP, in PBEsol and then r²SCAN and then HSE06, with its answer to a field (113 atoms): 638 s on 16 vCPUs (AMD EPYC).", "a core hole of a slab in VASP, in PBEsol and then r²SCAN and then HSE06, 6 runs (113 atoms): 406 to 910 s each on 16 vCPUs (AMD EPYC).", "a core hole of a slab in VASP, in r²SCAN and then HSE06 (113 atoms): 930 s on 16 vCPUs (AMD EPYC)."]}